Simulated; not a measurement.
{"property": "hyperfine couplings of a paramagnetic defect, as ESR and ENDOR would see them", "host": "monoclinic HfO₂", "formula": "HfO2", "defect": "an interstitial N next to an interstitial N", "symbol": "N_i–N_i", "charge": -1, "spin_S": "1/2", "method": "Every coupling is calculated by DFT, and not measured, in the plane-wave PAW program VASP 6.6.1 (a patched build), with the tensors as in Szász, Hornos, Marsman and Gali (Phys. Rev. B 88, 075202). Each is under its method's name: the screened hybrid HSE06; DD-PBE0, an unscreened hybrid with a share of 1/ε∞ = 0.22 of exact exchange (with ε∞ from r²SCAN in our DFT code); the meta-GGA r²SCAN; or the GGA PBEsol. With less exact exchange a trapped carrier tends to spread further. The cell has 144 sites, on r²SCAN's lattice from our DFT code, with the Γ point alone, a cutoff of 400 eV and the PAW files Hf_sv, N and O. The starting structure and the spin came from an earlier search over sites, shapes and spins, in r²SCAN and HSE06 in our DFT code. HSE06 relaxed it at that spin, aiming at forces under 0.05 eV/Å. Each method was then made self-consistent at that one structure and spin, from HSE06's orbitals. The contact term includes VASP's perturbative term for the core's polarisation at N and O, which VASP finds with a GGA's potential in every method. It leaves out the frozen core's polarisation at Hf. No quadrupole coupling is given for Hf, as the field gradient there depends too much on the PAW file or on spin–orbit coupling. The calculation is scalar-relativistic, with no spin–orbit coupling, and so has no g shift and no orbital term. It has no vibrations either. Nuclear spins, moments and abundances are from EasySpin's table, after Stone (IAEA INDC(NDS)-0658 and 0650).", "lab_check": "Couplings of a host's own d metal, or of a guest like it, with spin in its d shell are hardly checked, and may be as poor as those of other transition metals. For transition-metal guests' own nuclei, the method missed its check against 28 measured couplings: HSE06's median error in a coupling's size was 39%, with 8 within 30%. DD-PBE0's was 39%, r²SCAN's 51% and PBEsol's 48%. Even the 16 d³ and d⁵ ions of V to Fe, which have little orbital moment, were all too small in size in HSE06, by 30 to 57%. The 5 d⁷ and d⁸ ions of Co, Ni and Cu, whose orbital term is left out, were all too large, by 15 to 216%. For nuclei other than transition-metal guests' own, the method passed its check against 73 measured couplings of 45 centres: HSE06's median error in a coupling's size was 7%, with 65 within 30%. DD-PBE0's was 7%, r²SCAN's 10% and PBEsol's 19%. HSE06's median error in 16 measured quadrupole couplings' sizes was 8%, and 58 of 71 centres had the point group of their source's model. Signs weren't checked, and many of the measured values were read from abstracts or from others' tables. Another 8 measured centres have no finished calculation.", "known_error": "In tests in HSE06 on a few centres, the largest coupling of the atom with the most spin changed by up to 7% in a cell twice as large (5 centres, in SiC, AlN, Si₃N₄ and HfO₂), by up to 3% with a higher cutoff and finer grids (9 centres), and by under 1% when relaxed further (10). In the first two of those tests, weaker couplings changed by up to 11% and 6%. All of those were at the Γ point. For five more centres in smaller cells of InGaZnO₄, In₂O₃ and ZnO, three of them at a mean-value point, the higher cutoff and finer grids changed none by over 4%. In narrower gaps the spin reaches further, and the errors are larger: for Se⁺ in Si, in PBEsol, 512 sites on a mesh changed the nearest Si's coupling by about 20%, and a weaker one by over a factor of two. Each PAW file was tested on a few small radicals or free ions, against all-electron X2C in PySCF in the same functional, with the coupling's operator by our own code. Each isotope below has VASP's error in a for the worst test with s-like spin, and for the worst with pure p or d spin, whose a comes from polarisation alone, where there was such a test. Those errors are percentages of the all-electron HSE06 value, and a positive one lies on the side away from zero. With p or d spin, much of r²SCAN's and PBEsol's difference from HSE06 in a is this error in the core's treatment, so b and the atoms' spins compare the functionals more fairly. The field gradients weren't tested in that way. Quadrupole couplings of B, Zn, Ga, Ge and In may be somewhat off. Searching 61 defects again, with three times the random moves, found a lower state at 7 of their 183 stable charges (4%).", "definitions": "Couplings are for H = S·A·I, with the state's whole spin S, and include the sign of the isotope's magnetic moment. The isotropic part a is the contact term. The axial part b is half of the dipolar principal value of largest size, so an axial tensor has a + 2b along its axis and a − b across it. At g = 2, 28.0 MHz splits a line by 1 mT. Vzz is the electric field gradient's principal value of largest size, and η is |Vxx − Vyy|/|Vzz|. In the methods other than HSE06, b and Vzz are from the principal values whose axes lie nearest to HSE06's. An atom's spin is the net spin, in electrons, of all the space that is nearer to it than to any other atom, so a vacancy's is shared among its neighbours. The parts by angular momentum are those within its PAW sphere, which misses much of a diffuse orbital and can take in some of a neighbour's. Places are in Å from the defect's middle. They and the axes are in the Cartesian frame of the primitive cell below. A small v is a vacancy.", "notes": ["Spin lies in the d shell of Hf. Except in high-spin d⁵ and octahedral d³, the missing orbital term can change its couplings by up to a factor of three, or even their sign."], "structure_in_HSE06": {"in_words": "One N lies between the sites, with 1 N at 1.16 Å, 3 Hf at 2.12 to 2.82 Å and 5 O at 2.18 to 2.58 Å. One N lies between the sites, with 1 N at 1.16 Å, 3 Hf at 2.12 to 2.82 Å and 5 O at 2.18 to 2.58 Å. Those two atoms are 1.16 Å apart.", "atoms_as_element_x_y_z_spin": ["N 0.53 0.22 0.06 0.36", "N -0.53 -0.22 -0.06 0.36", "Hf 1.74 0.19 -1.68 0.07", "Hf -1.74 -0.19 1.68 0.07", "O 0.68 2.05 -1.10 0.00", "O -0.68 -2.05 1.10 0.00", "O -0.14 1.13 2.10 0.02", "O 0.15 -1.14 -2.10 0.02", "O -2.38 1.32 0.15 0.00", "O 2.38 -1.32 -0.14 0.00", "Hf 1.21 2.34 1.03 0.02", "Hf -1.21 -2.34 -1.03 0.02", "O -2.87 -1.27 -0.07 0.00", "O 2.87 1.27 0.07 0.00"]}, "spin_on_all_atoms_by_element": {"HSE06": {"Hf": 0.19, "N": 0.72, "O": 0.09}, "DD-PBE0": {"Hf": 0.2, "N": 0.71, "O": 0.09}, "r²SCAN": {"Hf": 0.2, "N": 0.69, "O": 0.1}, "PBEsol": {"Hf": 0.22, "N": 0.65, "O": 0.13}}, "isotopes": {"¹⁴N": {"I": "1", "γ/2π_MHz/T": 3.078, "Q_barn": 0.02044, "natural_abundance_percent": 99.632, "tests_on_radicals": {"with s-like spin": {"all_electron_a_in_HSE06_MHz": 127, "VASP's_error_percent": {"HSE06": 2, "r²SCAN": 13, "PBEsol": 5}}, "with pure p spin": {"all_electron_a_in_HSE06_MHz": 26.2, "VASP's_error_percent": {"HSE06": 6, "r²SCAN": 67, "PBEsol": 22}}, "VASP's_error_in_b_in_HSE06_percent": 3}}, "¹⁷⁷Hf": {"I": "7/2", "γ/2π_MHz/T": 1.728, "Q_barn": 3.37, "natural_abundance_percent": 18.6, "tests_on_radicals": {"with pure d spin": "none", "with s-like spin": {"all_electron_a_in_HSE06_MHz": 511, "VASP's_error_percent": {"HSE06": 10, "r²SCAN": 10, "PBEsol": 12}}, "VASP's_error_in_b_in_HSE06_percent": -7}}, "¹⁷O": {"I": "5/2", "γ/2π_MHz/T": -5.774, "Q_barn": -0.0256, "natural_abundance_percent": 0.038, "tests_on_radicals": {"with s-like spin": {"all_electron_a_in_HSE06_MHz": -275, "VASP's_error_percent": {"HSE06": 3, "r²SCAN": 15, "PBEsol": 6}}, "with pure p spin": {"all_electron_a_in_HSE06_MHz": -58.8, "VASP's_error_percent": {"HSE06": 5, "r²SCAN": 69, "PBEsol": 19}}, "VASP's_error_in_b_in_HSE06_percent": 2}}}, "about_the_shells": "No symmetry was imposed on the runs. The approximate point group has those of the crystal's operations that keep the nearby atoms within 0.07 Å (0.2 Å in a flexible network, if its bonds match), and the main spins and their couplings within 15%, in HSE06 or on a mesh if one was run. Spins and tensors are averaged over it, since the supercell and its k-point often have less symmetry than the defect. Where they split like nuclei by more than that, the group found is too low. A shell is the nuclei of one element that lie about as far from the defect's middle and whose principal values match within about 5% of the largest, by symmetry or by chance. Its values are their mean, and its place, neighbours and axis are those of one of them. Only the defect's own atoms, those with the most spin and the most strongly coupled are given, and none that lies nearly as close to the defect's image in the next cell. The values are for one frozen structure, whose spin can be gathered on fewer atoms than ESR finds. A real centre that hops or tunnels between like distortions shows their average, and one on another of the host's sites may differ.", "approximate_point_group": "Ci", "shells": [{"nucleus": "¹⁴N", "count": 2, "role": "the defect's own and the one with the most spin in HSE06", "place_Å": "0.53 0.22 0.06", "neighbours": "1 N at 1.16 Å and 3 Hf at 2.12 to 2.82 Å", "spin_on_each_atom": {"HSE06": 0.358, "DD-PBE0": 0.356, "r²SCAN": 0.346, "PBEsol": 0.327}, "spin_in_its_sphere_in_HSE06": {"s": 0.005, "p": 0.225}, "isotropic_a_MHz": {"HSE06": 4.38, "DD-PBE0": 3.77, "r²SCAN": 11.0, "PBEsol": 2.68}, "core's_part_of_a_in_HSE06_MHz": -18.9, "axial_b_MHz": {"HSE06": 19.9, "DD-PBE0": 19.8, "r²SCAN": 19.4, "PBEsol": 17.3}, "principal_values_in_HSE06_MHz": [44.2, -15.7, -15.4], "axis_of_b_in_HSE06": "-0.21 0.39 0.89", "quadrupole_coupling_eQVzz/h_MHz": {"HSE06": 3.79, "DD-PBE0": 3.74, "r²SCAN": 3.53, "PBEsol": 3.2}, "η_in_HSE06": 0.21}, {"nucleus": "¹⁷⁷Hf", "count": 2, "place_Å": "1.74 0.19 -1.68", "from_the_nearest_atom_with_the_most_spin_Å": 2.12, "neighbours": "7 O at 2.09 to 2.35 Å and 2 N at 2.12 to 2.82 Å", "spin_on_each_atom": {"HSE06": 0.07, "DD-PBE0": 0.07, "r²SCAN": 0.072, "PBEsol": 0.074}, "spin_in_its_sphere_in_HSE06": {"s": 0.003, "p": 0.006, "d": 0.07}, "isotropic_a_MHz": {"HSE06": 106, "DD-PBE0": 106, "r²SCAN": 101, "PBEsol": 101}, "axial_b_MHz": {"HSE06": 11.0, "DD-PBE0": 11.1, "r²SCAN": 10.4, "PBEsol": 11.2}, "principal_values_in_HSE06_MHz": [128, 96.2, 94.0], "axis_of_b_in_HSE06": "-0.66 -0.09 0.74"}, {"nucleus": "¹⁷⁷Hf", "count": 2, "place_Å": "-1.21 -2.34 -1.03", "from_the_nearest_atom_with_the_most_spin_Å": 2.43, "neighbours": "7 O at 2.04 to 2.28 Å and 1 N at 2.43 Å", "spin_on_each_atom": {"HSE06": 0.024, "DD-PBE0": 0.024, "r²SCAN": 0.025, "PBEsol": 0.029}, "spin_in_its_sphere_in_HSE06": {"s": 0.001, "p": 0.002, "d": 0.019}, "isotropic_a_MHz": {"HSE06": 23.3, "DD-PBE0": 23.4, "r²SCAN": 21.4, "PBEsol": 24.5}, "axial_b_MHz": {"HSE06": 2.82, "DD-PBE0": 2.86, "r²SCAN": 2.62, "PBEsol": 2.94}, "principal_values_in_HSE06_MHz": [29.0, 21.0, 20.0], "axis_of_b_in_HSE06": "0.24 0.90 0.37"}, {"nucleus": "¹⁷O", "count": 2, "place_Å": "-0.14 1.13 2.10", "from_the_nearest_atom_with_the_most_spin_Å": 2.34, "neighbours": "3 Hf at 2.06 to 2.11 Å and 1 N at 2.34 Å", "spin_on_each_atom": {"HSE06": 0.024, "DD-PBE0": 0.025, "r²SCAN": 0.027, "PBEsol": 0.031}, "spin_in_its_sphere_in_HSE06": {"s": 0.001, "p": 0.015}, "isotropic_a_MHz": {"HSE06": -6.05, "DD-PBE0": -6.04, "r²SCAN": -7.71, "PBEsol": -5.34}, "core's_part_of_a_in_HSE06_MHz": 2.52, "axial_b_MHz": {"HSE06": -3.76, "DD-PBE0": -3.83, "r²SCAN": -4.3, "PBEsol": -4.52}, "principal_values_in_HSE06_MHz": [-13.6, -2.35, -2.23], "axis_of_b_in_HSE06": "-0.40 0.49 0.77", "quadrupole_coupling_eQVzz/h_MHz": {"HSE06": 2.29, "DD-PBE0": 2.25, "r²SCAN": 2.15, "PBEsol": 1.91}, "η_in_HSE06": 0.75}, {"nucleus": "¹⁷O", "count": 2, "place_Å": "3.29 1.35 -2.56", "from_the_nearest_atom_with_the_most_spin_Å": 3.97, "neighbours": "4 Hf at 2.13 to 2.24 Å", "spin_on_each_atom": {"HSE06": 0.007, "DD-PBE0": 0.007, "r²SCAN": 0.008, "PBEsol": 0.01}, "spin_in_its_sphere_in_HSE06": {"p": 0.005}, "isotropic_a_MHz": {"HSE06": -2.93, "DD-PBE0": -2.92, "r²SCAN": -3.7, "PBEsol": -2.98}, "core's_part_of_a_in_HSE06_MHz": 0.8, "axial_b_MHz": {"HSE06": -1.12, "DD-PBE0": -1.14, "r²SCAN": -1.29, "PBEsol": -1.34}, "principal_values_in_HSE06_MHz": [-5.18, -1.87, -1.75], "axis_of_b_in_HSE06": "0.51 0.86 -0.08", "quadrupole_coupling_eQVzz/h_MHz": {"HSE06": 0.57, "DD-PBE0": 0.57, "r²SCAN": 0.56, "PBEsol": 0.55}, "η_in_HSE06": 0.72}, {"nucleus": "¹⁷O", "count": 2, "place_Å": "-1.88 -3.83 -2.47", "from_the_nearest_atom_with_the_most_spin_Å": 4.54, "neighbours": "4 Hf at 2.15 to 2.26 Å", "spin_on_each_atom": {"HSE06": 0.003, "DD-PBE0": 0.003, "r²SCAN": 0.003, "PBEsol": 0.004}, "spin_in_its_sphere_in_HSE06": {"p": 0.002}, "isotropic_a_MHz": {"HSE06": -2.54, "DD-PBE0": -2.57, "r²SCAN": -2.88, "PBEsol": -3.03}, "core's_part_of_a_in_HSE06_MHz": 0.33, "axial_b_MHz": {"HSE06": -0.51, "DD-PBE0": -0.52, "r²SCAN": -0.57, "PBEsol": -0.62}, "principal_values_in_HSE06_MHz": [-3.56, -2.07, -1.99], "axis_of_b_in_HSE06": "0.36 0.39 0.85", "quadrupole_coupling_eQVzz/h_MHz": {"HSE06": -0.84, "DD-PBE0": -0.83, "r²SCAN": -0.77, "PBEsol": -0.77}, "η_in_HSE06": 0.86}, {"nucleus": "¹⁷O", "count": 2, "place_Å": "-0.68 -2.05 1.10", "from_the_nearest_atom_with_the_most_spin_Å": 2.18, "neighbours": "3 Hf at 2.03 to 2.22 Å and 1 N at 2.18 Å", "spin_on_each_atom": {"HSE06": -0.002, "DD-PBE0": -0.002, "r²SCAN": -0.003, "PBEsol": -0.002}, "spin_in_its_sphere_in_HSE06": {"p": -0.005}, "isotropic_a_MHz": {"HSE06": 1.89, "DD-PBE0": 1.78, "r²SCAN": 1.62, "PBEsol": 1.3}, "core's_part_of_a_in_HSE06_MHz": -0.88, "axial_b_MHz": {"HSE06": 0.17, "DD-PBE0": 0.17, "r²SCAN": 0.21, "PBEsol": 0.24}, "principal_values_in_HSE06_MHz": [2.24, 1.77, 1.67], "axis_of_b_in_HSE06": "0.22 0.70 -0.67", "quadrupole_coupling_eQVzz/h_MHz": {"HSE06": 1.92, "DD-PBE0": 1.87, "r²SCAN": 1.66, "PBEsol": 1.49}, "η_in_HSE06": 0.65}, {"nucleus": "¹⁷O", "count": 2, "place_Å": "2.87 1.27 0.07", "from_the_nearest_atom_with_the_most_spin_Å": 2.57, "neighbours": "4 Hf at 2.13 to 2.35 Å", "spin_on_each_atom": {"HSE06": 0.002, "DD-PBE0": 0.002, "r²SCAN": 0.002, "PBEsol": 0.003}, "isotropic_a_MHz": {"HSE06": -0.55, "DD-PBE0": -0.61, "r²SCAN": -0.66, "PBEsol": -0.96}, "core's_part_of_a_in_HSE06_MHz": 0.02, "axial_b_MHz": {"HSE06": -0.48, "DD-PBE0": -0.49, "r²SCAN": -0.51, "PBEsol": -0.6}, "principal_values_in_HSE06_MHz": [-1.51, -0.14, -0.01], "axis_of_b_in_HSE06": "0.77 0.61 0.19", "quadrupole_coupling_eQVzz/h_MHz": {"HSE06": 0.59, "DD-PBE0": 0.57, "r²SCAN": 0.54, "PBEsol": 0.42}, "η_in_HSE06": 0.29}], "agreement_between_methods": {"about": "Each is against HSE06. The overlap is 1 − Σ|s − s′|/Σ(|s| + |s′|) over all atoms, and is 1 where their spins are the same. The counts and the mean are over the shells above that have a principal value of 5 MHz or more in HSE06, and the mean is of the changes' sizes, in the principal value whose axis lies nearest to that of HSE06's largest. DD-PBE0 has nearly HSE06's share of exact exchange in this host, so their agreement is little test.", "DD-PBE0": {"overlap_of_the_atoms'_spins": 1.0, "shells_with_the_same_sign_of_a": "5 of 5", "same_strongest_shell": true, "mean_change_in_the_largest_principal_value_percent": 1}, "r²SCAN": {"overlap_of_the_atoms'_spins": 0.98, "shells_with_the_same_sign_of_a": "5 of 5", "same_strongest_shell": true, "mean_change_in_the_largest_principal_value_percent": 13}, "PBEsol": {"overlap_of_the_atoms'_spins": 0.94, "shells_with_the_same_sign_of_a": "5 of 5", "same_strongest_shell": true, "mean_change_in_the_largest_principal_value_percent": 8}}, "host_crystal": {"space_group": "P2_1/c", "primitive_cell_Å": ["5.1136 0.0000 -0.0068", "0.0000 5.1816 0.0000", "-0.8647 0.0000 5.2237"], "supercell_matrix": [[-1, 2, -1], [1, 2, 1], [2, -1, -1]], "nearest_image_Å": 12.4}, "run_times": ["a rough start in PBEsol or PBEsol+U, an HSE06 relaxation, and the couplings in HSE06 and then in the three other methods, in VASP (146 atoms): 11,811 s on 16 vCPUs (AMD EPYC)."]}